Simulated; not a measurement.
{"formula": "MgHgS2", "space_group": "R3m", "property": "phonon spectrum", "method": {"name": "harmonic phonons by finite displacements in r²SCAN", "program": "The DFT code for the forces and phonopy 4.13 for the interpolation, with our own scripts for the force constants and sums", "known_error": "In our tests of r²SCAN on insulators without moments, the highest optical frequency at Γ, without any longitudinal shift, was typically 1.3% from the measured one (91 crystals) and the entropy at 298 K 1.2% (62), with nine in ten within about 6 and 4%, but one soft polar mode was 30% too low."}, "notes": ["The force constants are from frozen waves at 8 distinct wavevectors, on a superlattice that is at least 16 Å across.", "The LO–TO splitting is from Born charges and ε∞ found by perturbation theory with r²SCAN.", "The optical frequencies at Γ are without the shift of the longitudinal modes.", "The sums over the modes are given whether or not the crystal survives to each temperature, and leave out anharmonicity and thermal expansion.", "An instability between the calculated wavevectors could be missed, as could a weak one to a uniform strain.", "The Debye temperature is that of a Debye spectrum with the same mean frequency, and can lie far from the usual one, which rests on the sound waves.", "The dispersion's lines are in the reciprocal axes of the conventional cell, and run from Γ up to the wave that doubles the primitive cell. A point with * is interpolated, which is least sure for the lowest branches, and can make a real mode imaginary. At ζ = 0 the longitudinal modes have their shift for that direction.", "Wavevectors q are in the reciprocal axes of the conventional cell.", "The values leave out spin–orbit coupling."], "caution": "The crystal's structure or ground state is in some doubt; see the notes after the results.", "structure": {"cell": {"a": 4.107, "c": 19.958}, "sites": [["Mg", "3a", 0, 0, 0], ["Hg", "3a", 0, 0, 0.4967], ["S", "3a", 0, 0, 0.3685], ["S", "3a", 0, 0, 0.8772]], "relaxed_in": "r²SCAN", "starting_structure": "a calculated one from the Alexandria database"}, "values": {"has_imaginary_modes": false, "highest_frequency_cm-1": 382, "optical_frequencies_at_gamma_cm-1": [44, 44, 149, 201, 201, 269, 327, 327, 330], "highest_longitudinal_frequency_at_gamma_cm-1": 381, "frequencies_at_zone_boundary_cm-1": {"q = (0, 0, 3/2)": [21, 21, 58, 58, 69, 173, 200, 200, 273, 326, 326, 382], "q = (0, 1/2, 1)": [21, 27, 58, 101, 160, 227, 242, 279, 286, 320, 322, 326], "q = (1/2, 0, 1/2)": [24, 40, 74, 109, 166, 236, 242, 266, 285, 316, 321, 336]}, "dispersion_cm-1": {"(ζ, 0, 0)": {"ζ = 0": [0, 0, 0, 44, 49, 149, 201, 237, 269, 327, 330, 366], "ζ = 3/8*": [23, 37, 66, 101, 159, 214, 237, 264, 281, 322, 323, 342], "ζ = 3/4": [25, 35, 62, 90, 146, 179, 224, 245, 275, 323, 324, 366], "ζ = 9/8*": [18, 34, 54, 62, 99, 166, 210, 220, 272, 326, 332, 373], "ζ = 3/2": [21, 27, 58, 101, 160, 227, 242, 279, 286, 320, 322, 326]}, "(ζ, ζ, 0)": {"ζ = 0": [0, 0, 0, 44, 49, 149, 201, 237, 269, 327, 330, 366], "ζ = 1/6*": [26, 35, 59, 106, 146, 178, 235, 261, 271, 324, 326, 352], "ζ = 1/4": [31, 35, 67, 142, 161, 219, 253, 267, 278, 316, 323, 336], "ζ = 1/3*": [32, 32, 66, 159, 164, 226, 264, 272, 283, 303, 321, 332], "ζ = 1/2": [21, 27, 58, 101, 160, 227, 242, 279, 286, 320, 322, 326]}, "(0, 0, ζ)": {"ζ = 0": [0, 0, 0, 44, 44, 162, 201, 201, 288, 327, 327, 381], "ζ = 3/8*": [6, 6, 28, 46, 46, 163, 201, 201, 285, 327, 327, 381], "ζ = 3/4*": [14, 14, 50, 50, 51, 166, 201, 201, 280, 327, 327, 382], "ζ = 9/8*": [19, 19, 55, 55, 65, 171, 201, 201, 275, 327, 327, 382], "ζ = 3/2": [21, 21, 58, 58, 69, 173, 200, 200, 273, 326, 326, 382]}}, "density_of_states": {"bin_width_cm-1": 20, "percent_of_modes": [1, 16, 4, 6, 2, 3, 2, 5, 5, 1, 3, 7, 7, 9, 4, 4, 17, 3, 2, 0]}, "mean_frequency_cm-1": 195, "mean_frequency_by_element_cm-1": {"Mg": 249, "Hg": 57, "S": 237}, "debye_temperature_of_the_mean_frequency_K": 375, "widest_gap_cm-1": 15, "branch_groups": [{"branches": 9, "range_cm-1": [0, 288], "kinetic_energy_percent": {"S": 52, "Hg": 33, "Mg": 15}}, {"branches": 3, "range_cm-1": [303, 382], "kinetic_energy_percent": {"Mg": 55, "S": 45}}], "zero_point_energy_meV_per_atom": 36.3, "vibrational_free_energy_meV_per_atom": {"50 K": 35, "100 K": 29, "200 K": 8, "298 K": -23, "600 K": -161, "1000 K": -402}, "vibrational_entropy_J_per_K_mol_atoms": {"50 K": 7.0, "100 K": 14.1, "200 K": 26.2, "298 K": 34.8, "600 K": 51.4, "1000 K": 63.9}, "isochoric_heat_capacity_J_per_K_mol_atoms": {"50 K": 7.6, "100 K": 13.7, "200 K": 20.5, "298 K": 22.7, "600 K": 24.4, "1000 K": 24.7}, "isochoric_specific_heat_at_298_K_J_per_g_K": 0.314, "mean_on_site_force_constant_N_per_m": {"Mg": 103, "Hg": 72, "S": 119}, "rms_displacement_along_one_axis_at_298_K_Å": {"Mg": 0.128, "Hg": 0.178, "S": 0.129}, "rms_displacement_along_one_axis_at_0_K_Å": {"Mg": 0.061, "Hg": 0.047, "S": 0.055}, "rms_displacement_by_axis_at_298_K_Å": {"Mg": {"c": 0.13, "perpendicular to c": 0.127}, "Hg": {"c": 0.169, "perpendicular to c": 0.183}, "S": {"c": 0.125, "perpendicular to c": 0.131}}}, "ground_state": {"method": "r²SCAN", "program": "dft", "energy_above_hull_meV_per_atom": 40, "magnetic_order": "none"}, "notes_on_the_results": {"notes": ["The zone's boundary is listed only where a wave doubles the cell. The softest mode there has 91% of its kinetic energy on Hg, and moves the atoms mostly perpendicular to c. Hg moves furthest.", "The remaining notes are on the crystal's structure and ground state.", "Another structure of this formula, one from Alexandria in space group Pna2_1, lies 5 meV per atom below the crystal.", "Without spin–orbit coupling, a narrow gap in r²SCAN of a compound of Sb, Te, Hg or Tl can be too wide as well as too narrow."]}, "run_times": {"this_property": ["r²SCAN single point, 29 runs: from 8 s (4 atoms, 256 k-points) to 28 s (8 atoms, 128 k-points) on 4 vCPUs (AMD EPYC), summing to 10 min.", "r²SCAN single point, 29 runs (16 atoms, 64 k-points): 11 to 24 s each on 16 vCPUs, summing to 7.0 min.", "r²SCAN DFPT permittivity and Born charges with their ground state (4 atoms, 256 k-points, 864-point k-mesh for the density and further k-points of its own for the field's response): 86 s on 4 vCPUs (AMD EPYC).", "phonopy, phonon spectrum and thermal properties from given force constants (4 atoms): 2 s on 4 vCPUs (AMD EPYC).", "phonopy, phonon density of states from given force constants (4 atoms): 2 s on 4 vCPUs (AMD EPYC).", "phonopy, phonon dispersion from given force constants (4 atoms): 2 s on 4 vCPUs (AMD EPYC).", "Together these used 2.6 vCPU-hours."]}}